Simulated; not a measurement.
{"formula": "BaCaZn17", "space_group": "R3m", "property": "Bader charges", "method": {"name": "r²SCAN, with Bader's analysis of the density", "program": "our DFT code", "known_error": "In our tests on over 100 crystals, our DFT code's and VASP's mean charges of an element differed by 0.01 e in the median, and by about 0.3 e at most, in perchlorates, where our DFT code's match a calculation with all the electrons."}, "notes": ["Sites are numbered by element in the order of the structure's list, and are given only where an element's atoms differ by 0.05 e or more.", "A Bader charge is not an oxidation state: in a salt it's usually smaller, and in an alloy it also counts how the atoms share the space.", "Our own script averages the atoms' charges, and gives any maximum of the density on a bond between two like atoms of a non-metal or metalloid to those atoms.", "Electrons between the atoms, as in an electride, count as an atom's unless the density has a maximum there."], "values": {"mean_charges_e": {"Ba": 1.07, "Ca": 1.38, "Zn": -0.14}, "charges_of_unlike_sites_e": {"Zn1": -0.1, "Zn2": -0.06, "Zn3": -0.18, "Zn4": -0.12, "Zn5": -0.18, "Zn6": -0.14}, "mean_basin_volumes_Å3": {"Ba": 23.9, "Ca": 14.5, "Zn": 16.3}}, "structure": {"cell": {"a": 9.088, "c": 13.269}, "sites": [["Ba", "3a", 0, 0, 0.001], ["Ca", "3a", 0, 0, 0.322], ["Zn", "3a", 0, 0, 0.5591], ["Zn", "3a", 0, 0, 0.7551], ["Zn", "9b", 0.1682, 0.8318, 0.15], ["Zn", "9b", 0.1666, 0.8334, 0.4927], ["Zn", "9b", 0.1686, 0.8314, 0.8379], ["Zn", "18c", 0.0465, 0.3773, 0.3263]], "relaxed_in": "r²SCAN", "starting_structure": "a calculated one from the Alexandria database"}, "ground_state": {"method": "r²SCAN", "program": "our DFT code", "energy_above_hull_meV_per_atom": 63, "magnetic_order": "none"}, "run_times": {"this_property": ["Our DFT code, r²SCAN single point with Bader charges (19 atoms, 7×7×7 k-mesh): 28 s on 16 vCPUs (AMD EPYC)."]}}